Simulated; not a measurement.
{"formula": "Sr4GeTeI2", "space_group": "P2/m", "property": "refractive index and optical absorption", "method": {"name": "r²SCAN with spin–orbit coupling, by independent particles, with the shift that would give HSE06's gap without the coupling, and without excitons, local fields or phonons", "program": "dft", "known_error": "In our tests it missed 15 measured gaps of compounds of Tl, Pb or Bi by 0.4 eV on average, mostly too low, and eight refractive indices were 4% too high."}, "notes": ["Each transition is smeared by 0.1 eV, which limits how well an onset is placed."], "caution": "The crystal's structure or ground state is in some doubt; see the notes after the results.", "values": {"refractive_index_at_long_wavelengths": 2.68, "electronic_permittivity": 7.19, "refractive_index_at_589_nm": 2.64, "refractive_index_at_589_nm_by_polarisation": {"at 15° from a": 2.65, "along b": 2.49, "at 34° from c": 2.81}, "birefringence_at_long_wavelengths": 0.196, "birefringence_at_589_nm": 0.322, "abbe_number": null, "onset_of_direct_absorption_at_1_per_μm_eV": 0.65, "onset_above_band_gap_eV": 0.1, "onset_of_direct_absorption_at_10_per_μm_eV": 1.72, "direct_absorption_at_589_nm_per_μm": 16, "efficiency_of_an_ideal_solar_cell_0.5_μm_thick_by_direct_absorption_percent": 15.0}, "structure": {"cell": {"a": 8.245, "b": 4.714, "c": 8.273, "beta": 109.26}, "sites": [["Sr", "2m", 0.2387, 0, 0.7904], ["Sr", "2n", 0.2166, 0.5, 0.2056], ["Ge", "1a", 0, 0, 0], ["Te", "1e", 0.5, 0.5, 0], ["I", "1f", 0, 0.5, 0.5], ["I", "1g", 0.5, 0, 0.5]], "relaxed_in": "r²SCAN+rVV10", "starting_structure": "a calculated one from the Alexandria database"}, "ground_state": {"method": "r²SCAN+rVV10", "program": "dft", "energy_above_hull_meV_per_atom": 19, "magnetic_order": "none"}, "notes_on_the_results": {"notes": ["Every transition is moved up by 0.26 eV, which without the coupling would make the least direct gap 0.56 eV, as in HSE06. The coupling narrows r²SCAN's least direct gap by 0.01 eV, to 0.29 eV, which the shift makes 0.55 eV. It narrows r²SCAN's band gap by 0.01 eV, and the same change turns the 0.56 eV in HSE06 into 0.55 eV.", "Some polarisation reaches 1 per μm at 0.55 eV, and at 1.15 eV all of them do, a spread of 0.60 eV. The first polarisation lies along b and the last at 51° from c, 90° apart.", "Up to 8 eV, the mean ε₂, smoothed by 0.1 eV, has peaks of 4.6 at 2.8 eV and 5.5 at 6.7 eV.", "Light of 589 nm lies above the direct gap, so the index there is the real part of a complex one, which we haven't tested and which can change fast with the wavelength. The mean index doesn't rise from 656 nm to 486, where it is 2.83 and 2.58, so it has no Abbe number.", "Sunlight (AM1.5G) offers 64.9 mA/cm² above the band gap of 0.55 eV, of which a film 500 nm thick on a mirror, with no reflection at its front, absorbs 57.6. With only the radiative loss of a perfect absorber with that gap, a film's efficiency would be 15.0%.", "Without the coupling, by the same functional and shift, absorption would reach 1 per μm at 0.65 eV, which is 0.09 eV above its band gap of 0.56 eV; the spread between polarisations would be 0.59 eV; at 589 nm the absorption would be 15 per μm and the index 2.64; a film's efficiency would be 15.4%.", "The onsets share the error of HSE06's gap. In our tests on 27 semiconductors to which it gave under 1 eV, HSE06 missed the measured gap by 0.2 eV on average.", "The remaining notes are on the crystal's structure and ground state.", "In r²SCAN+rVV10, a gap as narrow as this crystal's is often half the real one, or less."]}, "run_times": {"this_property": ["r²SCAN single point, 2 runs (8 atoms): 11 s (32 k-points) and 27 s (120 k-points) on 4 vCPUs (Intel Xeon).", "r²SCAN single point with band energies (8 atoms, 80 k-points, bands at 137 k-points): 22 s on 16 vCPUs (Intel Xeon).", "r²SCAN single point with band energies (8 atoms, 80 k-points, bands at 5 k-points): 30 s on 4 vCPUs (Intel Xeon).", "HSE06 single point with band energies, 2 runs (8 atoms, 54 k-points): 31 s (bands at 5 k-points) and 34 s (bands at 6 k-points) on 16 vCPUs (Intel Xeon).", "r²SCAN+SOC single point with band energies (8 atoms, 54 k-points, with a search for the band edges over many further k-points): 17 s on 16 vCPUs (Intel Xeon).", "r²SCAN+SOC ground state and band symmetries (8 atoms, 96 k-points): 2.8 min on 16 vCPUs (Intel Xeon).", "r²SCAN+SOC single point with independent-particle optics (8 atoms, 128 k-points, 1,024-point k-mesh for the optics, 248 bands): 5.8 min on 16 vCPUs (Intel Xeon).", "r²SCAN single point with independent-particle optics (8 atoms, 128 k-points, 1,024-point k-mesh for the optics, 124 bands): 62 s on 16 vCPUs (Intel Xeon).", "r²SCAN single point with independent-particle optics (8 atoms, 120 k-points, 60-point k-mesh for the optics, 124 bands, k·p interpolation between the k-points): 94 s on 4 vCPUs (Intel Xeon).", "Together these used 3.2 vCPU-hours."]}}